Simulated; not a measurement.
{"formula": "PbS", "space_group": "P6_3/mmc", "property": "Bader charges", "method": {"name": "r²SCAN+rVV10, with Bader's analysis of the density", "program": "our DFT code", "known_error": "In our tests on over 100 crystals, our DFT code's and VASP's mean charges of an element differed by 0.01 e in the median, and by about 0.3 e at most, in perchlorates, where our DFT code's match a calculation with all the electrons."}, "notes": ["A Bader charge is not an oxidation state: in a salt it's usually smaller, and in an alloy it also counts how the atoms share the space.", "Our own script averages the atoms' charges, and gives any maximum of the density on a bond between two like atoms of a non-metal or metalloid to those atoms.", "The values leave out spin–orbit coupling.", "The remaining notes are on the crystal's structure and ground state.", "Without spin–orbit coupling, the gap in r²SCAN+rVV10 of a compound of Pb, Bi or Po can be far wider than the real one, as it is in PbTe and Bi₂Te₃.", "With spin–orbit coupling a gap in r²SCAN+rVV10 is usually too narrow, so it needn't be nearer the real one than the gap without."], "structure": {"cell": {"a": 4.092, "c": 7.317}, "sites": [["Pb", "2a", 0, 0, 0], ["S", "2c", "1/3", "2/3", 0.25]], "relaxed_in": "r²SCAN+rVV10", "starting_structure": "a calculated one from the Open Quantum Materials Database"}, "values": {"mean_charges_e": {"Pb": 1.04, "S": -1.04}, "mean_basin_volumes_Å3": {"Pb": 24.3, "S": 28.7}}, "ground_state": {"method": "r²SCAN+rVV10", "program": "our DFT code", "energy_above_hull_meV_per_atom": 68, "magnetic_order": "none"}, "notes_on_the_results": {"notes": ["The remaining notes are on the crystal's structure and ground state.", "The crystal lies 68 meV per atom above another structure of this formula, a measured one (COD 9013402) in space group Fm-3m."]}, "run_times": {"this_property": ["Our DFT code, r²SCAN+rVV10 single point with Bader charges (4 atoms, 405 k-points): 7 s on 4 vCPUs (AMD EPYC)."]}}